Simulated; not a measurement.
{"material": "amorphous SiO₂/largely crystalline HfO₂ with an oxide layer of 75% Zr and 25% B", "family": "dipole layers between amorphous silica and largely crystalline hafnia", "design": {"dopant": "B", "codopant": "Zr", "share": 75}, "added_cations_1e14_per_cm2": {"B": 1.81, "Zr": 5.44}, "method": "Learned potentials made this structure. NEP89 quenched the two films, and PET-MAD relaxed them, and then, with every mass set to 25 u, melted the middle of the stack at 5000 K, held it at 3200 K for 4.5 ps, cooled it to 1400 K in 9 ps and then to 100 K, and relaxed it. r²SCAN at 500 eV (PAW, Γ point, dipole correction) then relaxed it for up to 12 steps, towards 0.12 eV/Å. Atoms tagged 0 stayed where the potentials put them, and those tagged 2 moved as one body. The undoped stacks' and crystalline oxides' values were calculated beforehand in the DFT code, with the same PAW files. A threshold shift is the vacuum step of a blank, which is the same stack with a layer of HfO₂, less this stack's.", "check_against_measurements": "This method missed its check: for six elements, differences between mean shifts were 0.32 V off, where 0.25 was allowed and predicting no change gives 0.44. That supports a large change's direction, and not its size. The other quantities are unchecked. No measured shift was compared for B. No measured shift was compared for Zr.", "limits": "There is no silicon channel, gate metal or fixed charge, and the layer was put at the interface by hand. The potentials have no explicit long-range electrostatics. PET-MAD's energies favour large dipoles more than r²SCAN's do, so it probably exaggerates differences between layers. The slab's free faces can set its gap. The melt's height is fixed by an assumed volume for each oxide, which the added thickness mostly repeats.", "note": "This is one small glass. Its step scatters from glass to glass by 0.6 to 1.2 V, depending on the layer, so only the mean of many is a prediction. A state's shares are as the DFT code divides it among the atoms, and another division would give other shares.", "zero_of_the_shifts": "The blank only adds HfO₂ to HfO₂, which should shift nothing, yet its vacuum step lies 0.26 ± 0.05 V from that of the stack with no layer, for an unknown cause. So the zero of these shifts is unsure by about that much, and those from the blank were mostly more negative than the measured ones. This layer's mean shift is negative from the blank and positive from the stack with no layer, so the calculation doesn't show which way it moves a threshold.", "threshold_shift_of_all_cells_V": {"mean": -0.106, "standard_error": 0.074, "cells": 128, "mean_from_the_stack_with_no_layer": 0.158}, "r2SCAN": {"vacuum_step_hafnia_less_silica_eV": -1.785, "slab_gap_eV": 4.47, "highest_filled_state_shares": {"Si": 0.02, "O": 0.96, "Hf": 0.01, "B": 0.0, "Zr": 0.01}, "lowest_empty_state_shares": {"Si": 0.0, "O": 0.4, "Hf": 0.58, "B": 0.0, "Zr": 0.02}, "threshold_shift_V": 0.934, "largest_force_left_eV_per_angstrom": 0.11, "dopants": {"B": {"effective_coordination_number": 2.96, "oxygen_bond_angstrom": 1.369, "share_of_its_oxygens_on_Si": 0.0, "share_of_its_oxygens_on_Hf": 0.83}, "Zr": {"effective_coordination_number": 5.02, "oxygen_bond_angstrom": 2.056, "share_of_its_oxygens_on_Si": 0.18, "share_of_its_oxygens_on_Hf": 0.75}}, "Si_O_Si_bridges": 45, "oxygens_on_one_Si": 6, "O_O_bonds": 0}, "structure_from_the_learned_potentials": {"cell_angstrom": [10.5, 10.5, 29.0], "elements": "Si O Si O O O O O O Si O O O O Si Si O Si O Si O O O O Si O Si Si O O Si O O Si Si Si O O O Si O Si O O O Si Si Si Si O O O O O O O O O O O Si Si O O Si O O Si O O O O O O O Hf Hf O O Hf O O O Hf O O Hf O Hf O O Hf O Hf O O Hf Hf O O Hf O O Hf O O O O Hf Hf Hf O O O O O Hf O Hf O O O O O O O O Hf Hf O O O Hf Hf Hf O O O O O O Hf Hf O B O O O O O Zr O O O O O O Zr O O Zr Zr O Zr Zr O B", "tags": "00010100001101010001111001111001111101100101001000011001000111011110001111212111112121212121211111221211212122221112212222211211122122121222122211111111111111111111111", "positions_angstrom": [[9.522, 5.212, 6.478], [1.116, 10.161, 7.689], [8.882, 2.516, 6.471], [2.165, 9.632, 11.782], [2.77, 6.05, 5.646], [8.434, 2.782, 12.553], [8.828, 3.955, 5.694], [6.67, 3.954, 9.044], [2.35, 8.626, 5.764], [1.227, 9.735, 6.099], [0.299, 7.753, 12.509], [9.342, 5.352, 12.549], [7.623, 1.512, 6.204], [4.716, 8.115, 10.261], [9.323, 7.994, 6.418], [3.368, 4.391, 9.2], [2.025, 3.406, 5.383], [4.542, 7.228, 8.929], [2.175, 1.933, 7.434], [3.008, 0.345, 11.1], [8.203, 0.684, 10.979], [0.764, 1.816, 9.606], [2.441, 1.794, 11.58], [5.944, 7.46, 8.11], [6.15, 8.318, 6.73], [4.578, 0.336, 11.457], [9.426, 6.942, 12.104], [10.259, 7.955, 9.519], [2.85, 0.268, 9.486], [8.635, 5.38, 7.846], [1.447, 2.0, 5.977], [7.206, 8.843, 10.299], [5.952, 2.904, 11.148], [6.089, 7.998, 11.19], [9.372, 3.9, 11.809], [1.429, 2.766, 10.78], [1.71, 0.561, 5.256], [4.192, 3.023, 9.333], [5.808, 8.841, 12.542], [3.375, 7.465, 6.214], [9.518, 6.581, 5.636], [8.146, 1.156, 12.555], [7.717, 8.217, 6.31], [4.242, 5.717, 9.538], [3.365, 7.484, 7.839], [2.111, 4.739, 6.36], [1.69, 8.076, 11.701], [8.258, 4.146, 8.821], [6.875, 0.624, 7.37], [3.033, 4.495, 7.655], [9.944, 7.774, 7.924], [6.643, 0.81, 13.122], [0.354, 3.281, 11.86], [5.924, 9.937, 6.823], [8.842, 2.826, 8.069], [9.771, 9.454, 9.904], [4.935, 7.755, 5.759], [0.576, 4.932, 6.858], [10.242, 9.147, 5.73], [1.294, 7.786, 10.105], [8.251, 10.005, 9.837], [5.752, 2.714, 9.527], [5.98, 1.523, 8.363], [9.37, 6.948, 10.464], [5.335, 10.36, 12.812], [8.921, 4.161, 10.287], [6.343, 6.426, 11.549], [1.67, 0.915, 8.586], [10.326, 1.927, 6.1], [8.086, 10.448, 8.216], [2.074, 4.126, 10.144], [2.713, 7.171, 12.546], [8.509, 2.521, 15.73], [6.751, 1.15, 18.202], [1.465, 4.76, 23.74], [8.484, 10.36, 18.365], [8.47, 6.205, 22.209], [2.727, 9.262, 18.868], [10.45, 9.297, 18.588], [10.073, 7.515, 19.542], [4.386, 9.594, 16.685], [9.02, 10.327, 16.33], [6.714, 2.369, 21.734], [10.148, 2.687, 19.645], [1.459, 2.316, 23.677], [5.05, 3.7, 19.884], [3.214, 3.612, 23.316], [1.435, 6.761, 20.092], [6.715, 3.619, 23.32], [1.493, 1.311, 20.004], [4.968, 10.01, 23.736], [1.436, 0.106, 18.267], [10.212, 7.612, 21.718], [3.283, 7.586, 19.65], [8.52, 1.158, 20.063], [2.214, 2.149, 14.682], [10.115, 1.441, 15.851], [5.617, 8.059, 16.283], [6.718, 10.339, 21.923], [8.471, 10.017, 23.734], [6.829, 2.651, 19.561], [3.218, 5.083, 21.924], [2.742, 4.39, 15.433], [6.767, 7.701, 19.536], [10.215, 10.338, 21.912], [5.068, 1.894, 15.806], [3.213, 2.362, 21.728], [0.135, 6.539, 17.675], [4.968, 0.953, 22.214], [10.218, 8.866, 23.302], [1.466, 0.95, 22.201], [10.207, 2.366, 21.722], [3.321, 1.2, 17.99], [4.852, 1.211, 20.085], [8.431, 6.426, 20.022], [8.466, 2.324, 23.686], [4.968, 6.201, 22.213], [4.049, 4.84, 12.93], [3.22, 8.864, 23.306], [6.728, 7.617, 21.727], [3.222, 7.61, 21.724], [3.22, 10.335, 21.916], [4.962, 4.762, 23.744], [4.486, 6.901, 15.152], [5.021, 6.347, 20.082], [1.468, 7.569, 23.672], [5.053, 8.849, 19.801], [3.262, 2.568, 19.532], [4.978, 5.097, 18.408], [8.478, 7.573, 23.684], [6.717, 5.09, 21.93], [9.175, 0.42, 13.643], [8.466, 0.957, 22.208], [1.467, 6.196, 22.205], [3.087, 6.054, 14.156], [4.961, 2.319, 23.69], [3.438, 3.856, 17.936], [4.973, 7.57, 23.682], [8.468, 4.767, 23.741], [10.217, 5.084, 21.92], [3.293, 6.358, 18.024], [6.723, 8.867, 23.312], [10.214, 3.613, 23.312], [1.469, 10.01, 23.727], [0.289, 6.985, 16.322], [6.143, 6.709, 17.753], [9.904, 7.76, 15.682], [8.499, 3.694, 19.502], [1.414, 6.441, 15.74], [8.391, 7.816, 12.957], [1.783, 4.998, 17.392], [6.754, 9.158, 17.925], [4.254, 10.388, 14.004], [6.409, 3.876, 17.65], [1.426, 0.25, 16.277], [0.849, 3.31, 16.24], [6.463, 4.237, 14.207], [3.485, 0.773, 15.576], [8.403, 8.882, 19.762], [10.131, 1.447, 17.976], [5.027, 10.393, 18.503], [5.852, 4.587, 12.349], [6.991, 8.723, 15.145], [6.623, 3.089, 15.788], [8.791, 8.983, 14.566], [1.208, 3.849, 19.115], [1.949, 3.265, 15.373]]}, "structure_after_r2SCAN": {"cell_angstrom": [10.5, 10.5, 29.0], "elements": "Si O Si O O O O O O Si O O O O Si Si O Si O Si O O O O Si O Si Si O O Si O O Si Si Si O O O Si O Si O O O Si Si Si Si O O O O O O O O O O O Si Si O O Si O O Si O O O O O O O Hf Hf O O Hf O O O Hf O O Hf O Hf O O Hf O Hf O O Hf Hf O O Hf O O Hf O O O O Hf Hf Hf O O O O O Hf O Hf O O O O O O O O Hf Hf O O O Hf Hf Hf O O O O O O Hf Hf O B O O O O O Zr O O O O O O Zr O O Zr Zr O Zr Zr O B", "tags": "00010100001101010001111001111001111101100101001000011001000111011110001111212111112121212121211111221211212122221112212222211211122122121222122211111111111111111111111", "positions_angstrom": [[9.522, 5.212, 6.478], [1.116, 10.161, 7.689], [8.882, 2.516, 6.471], [2.237, 9.719, 11.725], [2.77, 6.05, 5.646], [8.436, 2.887, 12.47], [8.828, 3.955, 5.694], [6.67, 3.954, 9.044], [2.35, 8.626, 5.764], [1.227, 9.735, 6.099], [0.362, 7.852, 12.408], [9.478, 5.418, 12.509], [7.623, 1.512, 6.204], [4.721, 8.153, 10.229], [9.323, 7.994, 6.418], [3.373, 4.403, 9.194], [2.025, 3.406, 5.383], [4.542, 7.228, 8.929], [2.175, 1.933, 7.434], [3.104, 0.397, 11.014], [8.206, 0.767, 10.868], [0.777, 1.801, 9.626], [2.547, 1.842, 11.522], [5.944, 7.46, 8.11], [6.15, 8.318, 6.73], [4.706, 0.388, 11.238], [9.517, 6.988, 11.998], [10.31, 8.006, 9.472], [2.895, 0.289, 9.418], [8.635, 5.38, 7.846], [1.447, 2.0, 5.977], [7.234, 8.873, 10.23], [6.006, 2.828, 11.112], [6.126, 8.032, 11.109], [9.437, 3.969, 11.768], [1.468, 2.775, 10.764], [1.71, 0.561, 5.256], [4.206, 3.047, 9.345], [5.846, 8.899, 12.445], [3.375, 7.465, 6.214], [9.518, 6.581, 5.636], [8.174, 1.272, 12.416], [7.717, 8.217, 6.31], [4.254, 5.722, 9.545], [3.365, 7.484, 7.839], [2.111, 4.739, 6.36], [1.743, 8.179, 11.575], [8.258, 4.146, 8.821], [6.875, 0.624, 7.37], [3.033, 4.495, 7.655], [9.944, 7.774, 7.924], [6.711, 0.848, 13.046], [0.387, 3.277, 11.847], [5.924, 9.937, 6.823], [8.842, 2.826, 8.069], [9.796, 9.484, 9.907], [4.935, 7.755, 5.759], [0.576, 4.932, 6.858], [10.242, 9.147, 5.73], [1.361, 7.897, 9.992], [8.278, 10.029, 9.801], [5.758, 2.694, 9.506], [5.98, 1.523, 8.363], [9.485, 6.93, 10.375], [5.398, 10.432, 12.635], [8.962, 4.215, 10.261], [6.389, 6.461, 11.419], [1.67, 0.915, 8.586], [10.326, 1.927, 6.1], [8.086, 10.448, 8.216], [2.06, 4.148, 10.116], [2.78, 7.211, 12.305], [8.444, 2.482, 15.393], [6.673, 1.27, 17.703], [1.383, 4.877, 23.276], [8.403, 10.455, 17.926], [8.388, 6.322, 21.746], [2.676, 9.368, 18.453], [10.375, 9.345, 18.186], [9.991, 7.585, 19.104], [4.292, 9.666, 16.256], [9.002, 10.371, 15.957], [6.631, 2.486, 21.27], [10.07, 2.765, 19.182], [1.376, 2.433, 23.213], [4.96, 3.804, 19.449], [3.132, 3.729, 22.852], [1.363, 6.848, 19.645], [6.633, 3.736, 22.856], [1.416, 1.401, 19.581], [4.886, 10.127, 23.272], [1.329, 0.161, 17.874], [10.13, 7.729, 21.255], [3.202, 7.677, 19.194], [8.424, 1.263, 19.606], [1.768, 2.125, 14.366], [10.128, 1.508, 15.378], [5.541, 8.123, 15.895], [6.636, 10.456, 21.459], [8.389, 10.134, 23.27], [6.751, 2.752, 19.098], [3.136, 5.2, 21.46], [2.576, 4.34, 15.011], [6.686, 7.809, 19.095], [10.132, 10.455, 21.449], [4.874, 1.998, 15.46], [3.131, 2.479, 21.265], [0.099, 6.57, 17.274], [4.886, 1.07, 21.75], [10.136, 8.982, 22.838], [1.384, 1.067, 21.738], [10.125, 2.483, 21.259], [3.19, 1.292, 17.531], [4.778, 1.315, 19.613], [8.341, 6.519, 19.571], [8.384, 2.441, 23.222], [4.886, 6.318, 21.749], [4.01, 4.805, 12.63], [3.137, 8.981, 22.843], [6.646, 7.734, 21.264], [3.14, 7.727, 21.26], [3.138, 10.452, 21.452], [4.88, 4.879, 23.28], [4.48, 6.833, 14.843], [4.937, 6.445, 19.63], [1.385, 7.686, 23.208], [4.97, 8.945, 19.358], [3.174, 2.662, 19.077], [4.908, 5.188, 17.971], [8.396, 7.69, 23.221], [6.635, 5.206, 21.467], [9.287, 0.547, 13.41], [8.384, 1.074, 21.744], [1.385, 6.313, 21.742], [3.059, 6.029, 13.85], [4.879, 2.436, 23.226], [3.378, 3.94, 17.485], [4.891, 7.686, 23.219], [8.385, 4.884, 23.277], [10.135, 5.2, 21.456], [3.225, 6.447, 17.578], [6.641, 8.984, 22.848], [10.131, 3.73, 22.848], [1.387, 10.127, 23.263], [0.254, 7.01, 15.932], [6.098, 6.789, 17.342], [9.849, 7.776, 15.325], [8.432, 3.779, 19.04], [1.382, 6.489, 15.336], [8.4, 7.881, 12.696], [1.71, 5.054, 17.001], [6.653, 9.27, 17.507], [4.204, 10.506, 13.702], [6.35, 3.95, 17.262], [1.333, 0.191, 15.897], [0.62, 3.457, 15.896], [6.435, 4.292, 13.984], [3.321, 0.845, 15.232], [8.323, 8.974, 19.313], [10.084, 1.498, 17.562], [4.936, 10.478, 18.055], [5.842, 4.614, 12.135], [6.983, 8.747, 14.843], [6.564, 3.036, 15.476], [8.783, 9.068, 14.295], [1.166, 3.916, 18.706], [1.676, 3.315, 15.002]]}, "run_times": ["melt and quench of 2 cells with the learned potential PET-MAD, 64 runs (167 atoms): 2,121 to 6,222 s each on 4 vCPUs (AMD EPYC, Intel Xeon).", "r²SCAN relaxation, 128 runs (167 atoms): 126 to 1,137 s each on 16 vCPUs (AMD EPYC, Intel Xeon).", "HSE06 single point, 4 runs (167 atoms): 639 to 1,405 s each on 16 vCPUs (AMD EPYC, Intel Xeon)."]}